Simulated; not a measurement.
{"material": "P4/mmm CuAu(101) on P6₃/mmc Ti(10-10)", "family": "joints between two conductors", "design": {"substrate": "Ti", "film": "CuAu", "fit": 1}, "method": "One abrupt interface between two stoichiometric slabs in vacuum, at 0 K, with the film strained to the substrate. Indices are on the axes of each space group's standard setting. Each crystal was relaxed beforehand in r²SCAN+rVV10 in VASP. The learned potential PET-MAD ranked its faces and endings, and with D3 chose the arrangement, and but for magnetic metals and some other magnets set the film's thinning and inner displacements and each slab's far face, which DFT holds as they are. r²SCAN+rVV10 in our DFT code (PAW, 480 eV, dipole correction) relaxed up to 6 Å on each side of the interface, and the same atoms of each slab alone, for up to three pairs of endings. The values are those of the pair with the highest work of separation less the cost of its two cuts, which is the potential's less what the bare slabs gain in DFT.", "check_against_measurements": {"summary": "The works were compared with published values for 30 pairs. The 6 pairs of solid elements, whose values rest on estimated surface energies, were 0.27 J/m² off (root mean square), but the 24 of a metal on a carbide, nitride or boride, mostly measured as liquid drops and then raised by 28% (the median by which the solid metals' calculated surface energies exceed their liquids' measured surface tensions), were 1.3 J/m² too high on average, and their differences hardly beat predicting none (1.15 against 1.26 J/m²). The work functions of 41 faces, nearly all of elements, were 0.31 eV off, and 0.11 eV too low on average. Works between other compounds, and the distance, are unchecked. About a fifth of the library was added after this comparison: most of its magnets, ordered alloys and semimetals, every crystal of over 24 atoms, and those with Pr, Nd or a noble gas.", "properties": {"work of separation": {"bar": "missed, with an error in a change of 1.18 J/m², against a bar of 0.45 and 1.44 for predicting no change", "least_change_taken_as_resolved": "1.45 J/m²"}, "contact potential": {"bar": "missed, with an error in a change of 0.41 eV, against a bar of 0.30 and 0.82 for predicting no change", "least_change_taken_as_resolved": "0.45 eV"}}}, "warnings": ["Nothing tests how far the two crystals would react in time, or whether this interface could be grown. Other faces, endings or oxygen contents can give very different values."], "caution": "Some of these results are doubtful; see the notes after them.", "substrate": {"formula": "Ti", "space_group": "P6_3/mmc", "face": "(10-10)", "cells_in_the_ending": 1, "outer_planes_before_relaxing": "Ti, Ti at 0.8 Å, Ti at 2.5 Å", "bare_work_function_eV": 3.95}, "film": {"formula": "CuAu", "space_group": "P4/mmm", "face": "(101)", "cells_in_the_ending": 1, "outer_planes_before_relaxing": "CuAu, CuAu at 2.2 Å", "on_the_relaxed_bare_face": "each element's outermost atom lies at a depth of 0.0 Å for Au and 0.1 Å for Cu", "note": "The lattice lengths are the unstrained crystal's, and the bare levels the strained film's.", "bare_work_function_eV": 4.94}, "fit": "1 cell of CuAu(101) on 1 of Ti(10-10), with [010] along [1-210], in 13.6 Å² and 22 atoms; the film is strained by +3.3% and +1.1% in the plane and −1.7% along its normal", "values": {"work_of_separation_J_per_m2": 3.99, "shortest_distance_across_A": 2.59, "contact_potential_eV": 0.99}, "standard_errors": {}, "definitions": {"work_of_separation_J_per_m2": "The energy to part the interface into two relaxed slabs, with the film still strained.", "shortest_distance_across_A": "The shortest distance between an atom of the substrate and one of the film.", "contact_potential_eV": "The film's work function less the substrate's, on the bare faces that join."}, "search": ["the learned potential PET-MAD, with D3's dispersion, relaxed 32 placings, and has a work of separation of 4.47 J/m² for this one", "Ti ends, before relaxing and in one cell of its face, in Ti, Ti at 0.8 Å, Ti at 2.5 Å", "CuAu ends, before relaxing and in one cell of its face, in CuAu, CuAu at 2.2 Å", "CuAu's (101) is (111) on the fcc-like axes that are often used for it"], "other_endings": [], "bonding": "shortest distance across 2.59 Å (Cu–Ti, the film's atom first); contacts within 1.17 times their covalent radii and 0.7 Å of both atoms' shortest: Cu–Ti 14.7 per nm² at 2.59 Å, Au–Ti 29.4 per nm² at 2.84–2.93 Å", "structure": {"cell_A": [[2.93, 0.0, 0.0], [0.0, 4.638, 0.0], [0.0, 0.0, 38.4]], "symbols": "Ti Ti Ti Ti Ti Ti Ti Ti Ti Ti Cu Au Cu Au Cu Au Cu Au Cu Au Cu Au", "substrate_atoms": 10, "positions_from_the_learned_potential_A": [[2.92, 3.48, 7.51], [1.46, 1.16, 8.31], [1.46, 3.48, 9.9], [2.93, 1.16, 10.72], [2.93, 3.48, 12.41], [1.46, 1.16, 13.25], [1.45, 3.47, 14.97], [2.93, 1.15, 15.75], [2.9, 3.47, 17.46], [1.45, 1.15, 18.12], [2.91, 0.97, 30.81], [1.45, 3.34, 30.89], [2.91, 3.7, 28.71], [1.45, 1.38, 28.67], [2.91, 1.78, 26.53], [1.45, 4.1, 26.53], [2.91, 4.62, 24.4], [1.45, 2.31, 24.35], [2.91, 2.82, 22.12], [1.45, 0.42, 22.26], [2.91, 1.16, 20.24], [1.44, 3.44, 19.78]], "relaxed_positions_A": [[2.92, 3.48, 7.51], [1.46, 1.16, 8.31], [1.46, 3.48, 9.9], [2.93, 1.16, 10.72], [2.93, 3.48, 12.41], [1.46, 1.16, 13.25], [1.46, 3.48, 14.96], [2.93, 1.16, 15.77], [2.92, 3.48, 17.44], [1.46, 1.16, 18.16], [2.91, 0.97, 30.89], [1.45, 3.34, 30.96], [2.91, 3.69, 28.79], [1.45, 1.38, 28.74], [2.92, 1.78, 26.6], [1.45, 4.1, 26.6], [2.92, 4.65, 24.49], [1.45, 2.34, 24.4], [2.92, 2.81, 22.19], [1.45, 0.41, 22.34], [2.92, 1.11, 20.3], [1.45, 3.42, 19.87]], "largest_force_eV_per_A": 0.028}, "notes_on_the_results": {"warnings": ["The calculated cell of CuAu differs in shape from its measured one by over 5%, so the fit and the strains may not be the real crystal's."]}, "run_times": ["structure search with the learned potential PET-MAD and D3 (22 atoms): 67 s on 16 vCPUs (Intel Xeon).", "r²SCAN+rVV10 relaxation of a slab in our DFT code, 3 runs (10 to 22 atoms): 41 to 52 s each on 16 vCPUs (AMD EPYC, Intel Xeon).", "r²SCAN+rVV10 single point of a slab in our DFT code, 3 runs (10 to 22 atoms): 11 to 53 s each on 16 vCPUs (AMD EPYC, Intel Xeon)."]}